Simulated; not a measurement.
{"formula": "HfTi4N4", "space_group": "I4/m", "property": "orbital make-up of the electronic states", "method": {"name": "r²SCAN, with Löwdin's projections of the states", "program": "our DFT code", "known_error": "In our tests on 61 crystals, our DFT code and VASP agreed within 0.05 eV on a centre and 1 point on a share nine times in ten, but another choice of orbitals often changes a share by 10 to 60% of itself, and typically moves a centre by 0.1 eV, or by 0.3 for an early metal's d and 0.7 for a metal's p."}, "notes": ["Our DFT code projects the states on free atoms' orbitals, made orthogonal by Löwdin's method, and our own script averages over energy, so counts and shares are approximate.", "A shell's centre is the mean energy of the middle 80% of its filled states, over all its element's atoms, and its marks are the means around their 10% and 90% points. Its count includes its share of the bonds, so a formally empty shell has one too.", "What a shell has below the lowest energy that is counted, as in the 2s bands of N, O and F, is left out, so its count can be short.", "Energies are from the Fermi level, and states are counted down to −12 eV. A shell may have gaps between its marks, so its centre is a mean and needn't be a level. Weight in a distant band can pull a mark far out, and the centre too.", "Densities of states are of both spins, and are converged to about 5%, except beside narrow peaks and in dips. Those at the Fermi level are averaged over about 0.1 eV, so beside a steep edge they take in its tail.", "The rest of the states lies in shells that aren't named, such as most elements' outer s, or in no orbital, as between the atoms. Most metals' empty p shells aren't projected on, so their neighbours' counts and shares take in part of that weight.", "These states are calculated without spin–orbit coupling, which would split Hf 5d."], "structure": {"cell": {"a": 6.834, "c": 4.221}, "sites": [["Hf", "2a", 0, 0, 0], ["Ti", "8h", 0.1849, 0.3932, 0], ["N", "8h", 0.1027, 0.695, 0]], "relaxed_in": "r²SCAN", "starting_structure": "a calculated one from the Alexandria database"}, "values": {"filled_shells": {"Hf 5d": {"electrons_per_atom": 2.7, "centre_eV": -3.21, "lower_mark_eV": -6.7, "upper_mark_eV": -0.5}, "Ti 3d": {"electrons_per_atom": 2.6, "centre_eV": -3.42, "lower_mark_eV": -6.6, "upper_mark_eV": -0.4}, "N 2p": {"electrons_per_atom": 4.2, "centre_eV": -5.58, "lower_mark_eV": -7.1, "upper_mark_eV": -4.1}}, "states_at_the_fermi_level_per_eV_per_atom": 0.48, "mean_states_per_eV_per_atom_in_ranges_from_the_fermi_level": {"−1.5 to 0 eV": 0.34, "−0.3 to 0 eV": 0.4, "0 to 0.3 eV": 0.52, "0 to 1.5 eV": 0.6}, "shares_at_the_fermi_level_percent": {"Ti 3d": 71, "Hf 5d": 15, "N 2p": 10, "the rest": 3}, "states_at_the_fermi_level_per_eV_per_atom_of_its_element": {"Hf 5d": 0.66, "Ti 3d": 0.77, "N 2p": 0.11}}, "ground_state": {"method": "r²SCAN", "program": "our DFT code", "energy_above_hull_meV_per_atom": 47, "magnetic_order": "none"}, "notes_on_the_results": {"notes": ["Within 1.5 eV of the Fermi level the density of states, per eV and atom and averaged over about 0.1 eV, is highest (1.07) at +1.45 eV. Within 1.5 eV of the Fermi level it is lowest (0.27) at −1.10 eV."]}, "run_times": {"this_property": ["Our DFT code, r²SCAN single point with density of states (9 atoms, 10×10×10 k-mesh, 18×18×18 k-mesh for the density of states): 33 s on 16 vCPUs (Intel Xeon)."]}}